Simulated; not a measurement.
{"formula": "LiMg4Fe2H13", "space_group": "P6_3/mmc", "property": "Mössbauer parameters", "of": {"nucleus": "57Fe"}, "method": {"name": "r²SCAN", "program": "dft", "known_error": "In our tests its isomer shifts missed 37 measured ones by 0.07 mm/s on average, and its splittings were typically a quarter off, but far more in FeSi, FeP and FeSe and where d orbitals are nearly degenerate."}, "notes": ["The parameters are for atoms at rest. Velocities are for the γ ray of 14.41 keV. The splitting has the sign of eQVzz, for the excited level's tabulated quadrupole moment Q of +160 mb (Stone, IAEA, INDC(NDS)-0833, 2021).", "The isomer shift is against α-iron, at room temperature, from the density at the nucleus by a straight line that is fitted to the measured shifts of 37 sites.", "The remaining notes are on the crystal's structure and ground state.", "The gap in r²SCAN is typically 20 to 30% too narrow, by our tests."], "structure": {"cell": {"a": 4.495, "c": 17.823}, "sites": [["Li", "2c", "1/3", "2/3", 0.25], ["Mg", "4e", 0, 0, 0.1471], ["Mg", "4f", "1/3", "2/3", 0.5525], ["Fe", "4f", "1/3", "2/3", 0.1032], ["H", "2b", 0, 0, 0.25], ["H", "12k", 0.1716, 0.3432, 0.0527], ["H", "12k", 0.4933, 0.9866, 0.1556]], "relaxed_in": "r²SCAN", "starting_structure": "a guess, made by putting other elements into another crystal's structure, and relaxing or resizing it with learned potentials"}, "values": {"sites": {"Fe": {"isomer_shift_mm_per_s": -0.07, "quadrupole_splitting_mm_per_s": 0.04, "Vzz_1e21_V_per_m2": 0.25, "asymmetry": 0, "Vzz_axis": "along c"}}}, "ground_state": {"method": "r²SCAN", "program": "dft", "energy_above_hull_meV_per_atom": 4, "magnetic_order": "none"}, "notes_on_the_results": {"notes": ["By Löwdin's projections, Fe's d orbitals hold 7.35 electrons, and dxy + dx²−y² − (dxz + dyz)/2 − dz² is +0.02, with z along the axis of Vzz. These counts move charge from anions to cations, so they compare only between sites with like neighbours, and to about 0.03 electron. A positive imbalance makes Vzz more positive, but uneven p orbitals, which aren't counted, often outweigh it."]}, "run_times": {"this_property": ["r²SCAN single point with electric field gradients (40 atoms, 243 k-points): 6 s on 16 vCPUs (AMD EPYC).", "r²SCAN single point (40 atoms, 243 k-points): 6 s on 16 vCPUs (AMD EPYC).", "Together these used 3.2 vCPU-minutes."]}}